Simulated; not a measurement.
{"material": "V(110) on Al₂O₃(100) (β-gallia structure)", "family": "metal films on oxides and halides", "design": {"metal": "V(110)", "substrate": "theta-Al2O3(100)"}, "interface": "V(110) on Al₂O₃(100) (β-gallia structure)", "metal_structure": "bcc", "model": "A clean film on a clean face, at 0 K. It is strained to a common cell with at least six of its atoms to a layer, and never to a smaller one or a multiple of that, even where the two lattices match, so it usually meets the face at many different sites. The work of adhesion is the work to part them, or twice the metal's surface energy if that is less. The contact angle follows from it by the Young–Dupré equation.", "method": "r²SCAN+rVV10 with PAW at 450 eV, in the DFT code. The learned potential PET-MAD searched for the face's reconstruction and the film's placing, and DFT relaxed the lowest that it found, with the ceramic's lower half held and the film's outer layers rigid. There is no dipole correction. Each material's crystal and surface energy, and an insulator's band edges, were calculated once beforehand, and aren't among this design's timed runs.", "check_against_measurements": {"summary": "The work of adhesion was compared with published wetting, mostly read at second hand (Harding 1970, Ogino 1973, Li 1992, Gladkikh 2015, and others). Nearly all is of liquid drops, whose works were divided by 0.78, the median ratio of the liquids' measured tensions to the calculated surface energies. On 46 pairs, changes were 0.73 J/m² off, against 0.84 for predicting none, but changes of substrate alone were no better than predicting none, and Fe, Co and Ni on silica came out about 1 J/m² too low. So the least change is supported only for a change of metal. A single contact angle, fitted to all pairs, does better, at 0.60. Pairs that reacted in the laboratory were left out, though some are allowed here, such as Ti on MgO. The angle was not scored, and the height and the barrier are unchecked. Three pairs that were found later, on Y₂O₃ and BaTiO₃, were missed by 0.4 to 0.6 J/m², and leave those figures nearly as they are. Only 16 of the listed crystals were compared, so the rest are unchecked, as are films of Sb, Bi and compounds.", "properties": {"work of adhesion": {"bar": "missed, with an error in a change of 0.73 J/m² where at most 0.45 was allowed, and 73% of signs right where 80% were needed", "least_change_taken_as_resolved": "0.8 J/m²"}}, "failed": {"a work of adhesion's change between two substrates": "an error in a change of 0.68 J/m², against a bar of 0.45 and 0.60 for predicting no change"}}, "work_of_adhesion_J_per_m2": 1.05, "work_to_part_J_per_m2": 1.05, "work_to_part_before_sides_relax_J_per_m2": 2.05, "work_to_part_by_PET_MAD_J_per_m2": 0.71, "given_back_as_sides_relax_J_per_m2": {"film": 0.48, "ceramic": 0.52}, "contact_angle_degrees": 130, "metal_surface_energy_J_per_m2": 2.92, "ceramic_surface_energy_mean_of_both_faces_J_per_m2": 1.01, "first_layer_above_highest_ceramic_atom_angstrom": 2.27, "first_layer_to_nearest_ceramic_atom": {"V–O": {"least_angstrom": 2.1, "mean_angstrom": 2.53, "film_atoms": 8, "film_atoms_near_the_least": 4, "near_means_within_angstrom": 0.35}, "V–Al": {"least_angstrom": 2.77, "mean_angstrom": 2.98, "film_atoms": 8, "film_atoms_near_the_least": 6, "near_means_within_angstrom": 0.35}}, "in_the_top_angstrom_of_a_cell_of_the_bare_face": "2 O and 2 Al", "area_angstrom2": 48.9, "film_principal_strains": [0.0354, -0.0572], "angle_as_laid_between_film_shortest_in_plane_bond_and_face_shortest_repeat_degrees": 32.8, "k_mesh": [5, 3, 1], "electron_barrier_with_HSE06_edges_eV": 2.01, "ceramic_HSE06_gap_on_its_mesh_eV": 6.62, "barrier_range_over_the_middle_atoms_eV": 0.28, "barrier_definition": "The bulk's HSE06 conduction edge, lined up on the electrostatic potential at the slab's middle atoms, less the slab's r²SCAN+rVV10 Fermi level. The range is the span of those atoms' line-ups. That span is between single sites of a thin, relaxed slab, and isn't the mean's error. In 173 test designs the innermost atoms alone moved the mean by at most about 0.25 eV.", "bulk_HSE06_and_r2SCAN_edges_seconds_on_16_CPUs": 48, "crystals": ["Al₂O₃ is indexed in C2/m, with a = 11.780 Å, b = 2.905 Å, c = 5.611 Å, β = 104.1°, as DFT relaxed it. It started from the Crystallography Open Database's entry 1200005, which PET-MAD relaxed first."], "structure_relaxed_by_PET_MAD": {"cell_angstrom": [[0.0, 5.611, 0.0], [-8.714, 0.0, 0.0], [0.0, 0.0, 29.354]], "elements": ["O", "O", "O", "O", "O", "O", "Al", "Al", "Al", "Al", "Al", "Al", "O", "O", "O", "O", "O", "O", "Al", "Al", "Al", "Al", "Al", "Al", "O", "O", "O", "O", "O", "O", "O", "O", "O", "O", "O", "O", "Al", "Al", "Al", "Al", "Al", "Al", "O", "O", "O", "O", "O", "O", "Al", "Al", "Al", "Al", "Al", "Al", "O", "O", "O", "O", "O", "O", "V", "V", "V", "V", "V", "V", "V", "V", "V", "V", "V", "V", "V", "V", "V", "V", "V", "V", "V", "V", "V", "V", "V", "V", "V", "V", "V", "V", "V", "V", "V", "V"], "positions_angstrom": [[-5.81, 2.686, 5.5], [-2.905, 2.686, 5.5], [0.0, 2.686, 5.5], [-5.81, 0.238, 5.529], [-2.905, 0.238, 5.529], [0.0, 0.238, 5.529], [-4.357, 1.467, 5.748], [-1.452, 1.467, 5.748], [-7.262, 1.467, 5.748], [-5.81, 4.261, 6.349], [-2.905, 4.261, 6.349], [-0.0, 4.261, 6.349], [-4.357, 4.24, 7.364], [-1.453, 4.24, 7.364], [-7.262, 4.24, 7.364], [-4.357, 1.496, 7.562], [-1.453, 1.496, 7.562], [-7.262, 1.496, 7.562], [-5.81, 1.459, 8.522], [-2.905, 1.459, 8.522], [-0.0, 1.459, 8.522], [-4.357, 4.338, 9.262], [-1.452, 4.338, 9.262], [-7.262, 4.338, 9.262], [-5.81, 5.516, 9.298], [-2.905, 5.516, 9.298], [0.0, 5.516, 9.298], [-5.81, 2.982, 9.436], [-2.905, 2.982, 9.436], [0.0, 2.982, 9.436], [-4.365, 4.16, 11.224], [-1.452, 4.168, 11.217], [-7.252, 4.16, 11.224], [-4.366, 1.621, 11.364], [-1.451, 1.645, 11.331], [-7.25, 1.622, 11.364], [-5.808, 2.807, 11.35], [-2.911, 2.812, 11.335], [0.01, 2.812, 11.335], [-4.368, 0.065, 12.175], [-1.449, 0.093, 12.124], [-7.245, 0.065, 12.174], [-5.807, 0.002, 13.216], [-2.894, 0.063, 13.145], [-0.006, 0.063, 13.143], [-5.806, 2.886, 13.263], [-2.915, 2.933, 13.214], [0.015, 2.935, 13.213], [-4.345, 2.822, 14.214], [-1.449, 3.005, 14.147], [-7.269, 2.822, 14.211], [-5.808, 0.03, 15.155], [-2.881, 0.114, 15.03], [-0.016, 0.113, 15.028], [-4.346, 1.284, 15.107], [-1.447, 1.498, 15.061], [-7.268, 1.284, 15.103], [-4.265, 4.32, 15.166], [-1.447, 4.516, 15.1], [-7.34, 4.321, 15.163], [-3.642, 6.664, 17.496], [-1.439, 4.982, 17.426], [-7.934, 6.665, 17.483], [-5.788, 5.316, 17.915], [-3.862, 3.939, 17.187], [-1.438, 7.596, 17.119], [-7.726, 3.953, 17.188], [-5.79, 8.083, 17.586], [-3.573, 8.007, 19.526], [-1.435, 6.558, 19.504], [-8.012, 8.006, 19.523], [-5.792, 6.682, 19.705], [-3.551, 5.174, 19.589], [-1.435, 3.732, 19.491], [-8.033, 5.175, 19.587], [-5.793, 3.788, 19.634], [-3.614, 6.583, 21.75], [-1.435, 5.18, 21.75], [-7.971, 6.583, 21.75], [-5.792, 5.18, 21.75], [-3.614, 3.778, 21.75], [-1.435, 7.986, 21.75], [-7.971, 3.778, 21.75], [-5.792, 7.986, 21.75], [-3.614, 7.986, 23.854], [-1.435, 6.583, 23.854], [-7.971, 7.986, 23.854], [-5.792, 6.583, 23.854], [-3.614, 5.18, 23.854], [-1.435, 3.778, 23.854], [-7.971, 5.18, 23.854], [-5.792, 3.778, 23.854]]}, "structure_relaxed_by_DFT": {"cell_angstrom": [[0.0, 5.611, 0.0], [-8.714, 0.0, 0.0], [0.0, 0.0, 29.354]], "elements": ["O", "O", "O", "O", "O", "O", "Al", "Al", "Al", "Al", "Al", "Al", "O", "O", "O", "O", "O", "O", "Al", "Al", "Al", "Al", "Al", "Al", "O", "O", "O", "O", "O", "O", "O", "O", "O", "O", "O", "O", "Al", "Al", "Al", "Al", "Al", "Al", "O", "O", "O", "O", "O", "O", "Al", "Al", "Al", "Al", "Al", "Al", "O", "O", "O", "O", "O", "O", "V", "V", "V", "V", "V", "V", "V", "V", "V", "V", "V", "V", "V", "V", "V", "V", "V", "V", "V", "V", "V", "V", "V", "V", "V", "V", "V", "V", "V", "V", "V", "V"], "positions_angstrom": [[-5.81, 2.686, 5.5], [-2.905, 2.686, 5.5], [0.0, 2.686, 5.5], [-5.81, 0.238, 5.529], [-2.905, 0.238, 5.529], [0.0, 0.238, 5.529], [-4.357, 1.467, 5.748], [-1.452, 1.467, 5.748], [-7.262, 1.467, 5.748], [-5.81, 4.261, 6.349], [-2.905, 4.261, 6.349], [-0.0, 4.261, 6.349], [-4.357, 4.24, 7.364], [-1.453, 4.24, 7.364], [-7.262, 4.24, 7.364], [-4.357, 1.496, 7.562], [-1.453, 1.496, 7.562], [-7.262, 1.496, 7.562], [-5.81, 1.459, 8.522], [-2.905, 1.459, 8.522], [-0.0, 1.459, 8.522], [-4.357, 4.338, 9.262], [-1.452, 4.338, 9.262], [-7.262, 4.338, 9.262], [-5.81, 5.516, 9.298], [-2.905, 5.516, 9.298], [0.0, 5.516, 9.298], [-5.81, 2.982, 9.436], [-2.905, 2.982, 9.436], [0.0, 2.982, 9.436], [-4.363, 4.16, 11.206], [-1.453, 4.166, 11.191], [-7.258, 4.16, 11.205], [-4.365, 1.614, 11.342], [-1.454, 1.635, 11.297], [-7.257, 1.614, 11.342], [-5.811, 2.801, 11.363], [-2.912, 2.805, 11.346], [0.004, 2.805, 11.346], [-4.372, 0.063, 12.178], [-1.454, 0.09, 12.109], [-7.25, 0.063, 12.177], [-5.811, -0.011, 13.194], [-2.887, 0.053, 13.125], [-0.02, 0.053, 13.124], [-5.812, 2.888, 13.238], [-2.906, 2.933, 13.197], [-0.003, 2.933, 13.196], [-4.346, 2.828, 14.189], [-1.454, 3.002, 14.156], [-7.277, 2.827, 14.188], [-5.812, 0.057, 15.155], [-2.899, 0.107, 14.987], [-0.01, 0.105, 14.984], [-4.34, 1.283, 15.038], [-1.454, 1.491, 15.071], [-7.287, 1.281, 15.037], [-4.272, 4.318, 15.152], [-1.454, 4.507, 15.117], [-7.348, 4.318, 15.15], [-3.654, 6.687, 17.493], [-1.444, 5.035, 17.398], [-7.936, 6.689, 17.474], [-5.801, 5.329, 17.899], [-3.897, 3.982, 17.193], [-1.445, 7.544, 17.129], [-7.704, 3.988, 17.191], [-5.796, 8.134, 17.62], [-3.563, 8.035, 19.512], [-1.441, 6.56, 19.512], [-8.034, 8.034, 19.507], [-5.799, 6.712, 19.66], [-3.573, 5.212, 19.566], [-1.441, 3.755, 19.489], [-8.025, 5.211, 19.565], [-5.8, 3.821, 19.67], [-3.621, 6.607, 21.681], [-1.442, 5.204, 21.681], [-7.978, 6.607, 21.681], [-5.8, 5.204, 21.681], [-3.621, 3.801, 21.681], [-1.442, 8.01, 21.681], [-7.978, 3.801, 21.681], [-5.8, 8.01, 21.681], [-3.621, 8.01, 23.786], [-1.442, 6.607, 23.786], [-7.978, 8.01, 23.786], [-5.8, 6.607, 23.786], [-3.621, 5.204, 23.786], [-1.442, 3.801, 23.786], [-7.978, 5.204, 23.786], [-5.8, 3.801, 23.786]]}, "run_times": ["search of a film's placings with PET-MAD (92 atoms): 100 s on 16 vCPUs (AMD EPYC).", "r²SCAN+rVV10 relaxation of a slab, 5 runs (32 to 92 atoms): 51 to 460 s each on 16 vCPUs (AMD EPYC, Intel Xeon).", "r²SCAN+rVV10 levels of a slab (92 atoms): 120 s on 16 vCPUs (Intel Xeon)."]}